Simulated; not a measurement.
{"formula": "C16H13BrO2", "space_group": "P2_1", "property": "Bader charges", "method": {"name": "r²SCAN+rVV10, with Bader's analysis of the density", "program": "our DFT code", "known_error": "In our tests on over 100 crystals, our DFT code's and VASP's mean charges of an element differed by 0.01 e in the median, and by about 0.3 e at most, in perchlorates, where our DFT code's match a calculation with all the electrons."}, "notes": ["Sites are numbered by element in the order of the structure's list, and are given only where an element's atoms differ by 0.05 e or more.", "A Bader charge is not an oxidation state: in a salt it's usually smaller, and in an alloy it also counts how the atoms share the space.", "Our own script averages the atoms' charges, and gives any maximum of the density on a bond between two like atoms of a non-metal or metalloid to those atoms.", "The remaining notes are on the crystal's structure and ground state.", "In a crystal of molecules, the gap in r²SCAN+rVV10 was typically 35 to 45% narrower than by G₀W₀ in our tests."], "values": {"mean_charges_e": {"C": 0.1, "H": 0.07, "O": -1.2, "Br": -0.04}, "charges_of_unlike_sites_e": {"C1": -0.08, "C2": 0.5, "C3": -0.03, "C4": 0.0, "C5": -0.04, "C6": -0.03, "C7": -0.02, "C8": 1.58, "C9": -0.04, "C10": -0.03, "C11": -0.05, "C12": -0.03, "C13": -0.03, "C14": -0.05, "C15": -0.05, "C16": -0.04, "H1": 0.13, "H2": 0.06, "H3": 0.05, "H4": 0.05, "H5": 0.06, "H6": 0.06, "H7": 0.09, "H8": 0.05, "H9": 0.06, "H10": 0.1, "H11": 0.04, "H12": 0.06, "H13": 0.07, "O1": -1.17, "O2": -1.24}, "mean_basin_volumes_Å3": {"C": 10.5, "H": 6.1, "O": 16.2, "Br": 36.3}}, "structure": {"cell": {"a": 9.611, "b": 5.378, "c": 12.982, "beta": 109}, "sites": [["C", "2a", 0.0235, 0.0201, 0.2589], ["C", "2a", 0.1042, 0.8403, 0.2349], ["C", "2a", 0.1246, 0.0264, 0.0638], ["C", "2a", 0.1567, 0.8356, 0.1413], ["C", "2a", 0.1778, 0.0195, 0.977], ["C", "2a", 0.2434, 0.6378, 0.1272], ["C", "2a", 0.2656, 0.8226, 0.9622], ["C", "2a", 0.2734, 0.6397, 0.3833], ["C", "2a", 0.2862, 1.0054, 0.7896], ["C", "2a", 0.2965, 0.6322, 0.0401], ["C", "2a", 0.2976, 0.4087, 0.4494], ["C", "2a", 0.3221, 0.8175, 0.8689], ["C", "2a", 0.3383, 0, 0.7018], ["C", "2a", 0.4129, 0.6239, 0.8557], ["C", "2a", 0.4277, 0.8065, 0.69], ["C", "2a", 0.465, 0.6183, 0.7678], ["H", "2a", 0.0137, 0.684, 0.7902], ["H", "2a", 0.0573, 0.1832, 0.0705], ["H", "2a", 0.1504, 0.1733, 0.9202], ["H", "2a", 0.216, 0.1589, 0.7949], ["H", "2a", 0.2117, 0.3937, 0.4871], ["H", "2a", 0.2706, 0.4852, 0.1847], ["H", "2a", 0.2864, 0.2456, 0.3972], ["H", "2a", 0.308, 0.1482, 0.6421], ["H", "2a", 0.364, 0.4748, 0.0345], ["H", "2a", 0.4057, 0.4109, 0.511], ["H", "2a", 0.444, 0.4736, 0.9143], ["H", "2a", 0.4665, 0.8014, 0.6205], ["H", "2a", 0.4659, -0.0344, 0.2405], ["O", "2a", 0.1398, 0.6323, 0.3019], ["O", "2a", 0.3549, 0.8154, 0.3951], ["Br", "2a", 0.0299, 0.5115, 0.6147]], "relaxed_in": "r²SCAN+rVV10", "starting_structure": "a measured one from the Crystallography Open Database"}, "ground_state": {"method": "r²SCAN+rVV10", "program": "our DFT code", "energy_above_hull_meV_per_atom": 206, "magnetic_order": "none"}, "notes_on_the_results": {"notes": ["The remaining notes are on the crystal's structure and ground state.", "Its volume ends 8% smaller than in the measured structure from which it began. The calculation leaves out thermal and zero-point expansion."]}, "run_times": {"this_property": ["Our DFT code, r²SCAN+rVV10 single point with Bader charges (64 atoms, 60 k-points): 49 s on 16 vCPUs (AMD EPYC)."]}}